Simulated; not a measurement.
{"formula": "CaTiTeO6", "space_group": "P312", "property": "point defect", "of": {"defect": "N on O's site"}, "method": {"name": "DD-RSH-CAM supercell at one k-point, with the atoms held where r²SCAN left them after a search in PBEsol, and corrected for its size", "program": "VASP 6.6.1, with our DFT code for the band gap and the permittivities, and pydefect 0.10.1 for the correction", "known_error": "Four deep acceptors' levels were 0.4 to 1.2 eV deeper than measured."}, "notes": ["Charges from +1 to −1 were calculated, in a supercell of 72 atoms whose images lie 10.0 Å apart. There, at one mean-value k-point, away from Γ, VASP relaxed eleven defect structures with PBEsol, and then, with r²SCAN, the best at each charge that the defect held. A relaxation stops, often at its first step in the second functional, once it is predicted to gain under 4 meV more in the first or 8 meV in the second, and that gain is counted. One that runs out of steps may have up to 50 meV left. The size correction (after Kumagai and Oba) uses a static permittivity of 9.3 to 15.8 by axis.", "VASP then ran DD-RSH-CAM on three of the defect's structures and on the perfect cell, with the atoms held. Those are the states that were stable in r²SCAN or might become so, and the hybrid hasn't tested any other charge. The valence-band top is the perfect cell's highest level, moved by r²SCAN's step from its k-point to the true top, and the gap of 6.0 eV is DD-RSH-CAM's by our DFT code. These values leave out spin–orbit coupling, which hardly changes the ground state's gap. DD-RSH-CAM's share of exact exchange falls from 100% at short range to 26% at long range, which is the inverse of the crystal's electronic permittivity, and is half way between at 0.3 Å. Where a band edge is made of d levels whose shell isn't full, DD-RSH-CAM's gap can be far too wide: by 1 to 3 eV in the monoxides from MnO to NiO (Liu et al., 2020, J. Phys.: Condens. Matter 32, 015502). In our tests it is 0.7 eV too wide in TiO₂, whose shell is empty, and in LiCoO₂, whose cobalt has no moment, it is 6.5 eV where HSE06 gives 4.2.", "Each charge's spin was chosen at a k-point that splits degenerate levels, and in PBEsol unless another came close there, so a higher one may be the true one. Only the nearest neighbours are listed, so longer bonds may be left out.", "The remaining notes are on the crystal's structure and ground state.", "In a wide-gap oxide of Ti, V, Nb, Ta, Mo or W, the gap in r²SCAN is typically 0 to 15% below the measured edge of absorption, by our tests."], "caution": "Some of these results are doubtful; see the notes after them.", "structure": {"cell": {"a": 5.16, "c": 5.007}, "sites": [["Ca", "1a", 0, 0, 0], ["Ti", "1d", "1/3", "2/3", 0.5], ["Te", "1f", "2/3", "1/3", 0.5], ["O", "6l", 0.3758, 0.0061, 0.7131]], "relaxed_in": "r²SCAN", "starting_structure": "a calculated one, made by putting other elements into a structure from the Materials Project or the Crystallography Open Database and relaxing it with the learned potential PET-OMat"}, "values": {"host_band_gap_eV": 6.01, "stable_charges": [1, 0, -1], "transition_levels": [{"charges": "+1/0", "above_valence_band_eV": 2.62, "below_conduction_band_eV": 3.39}, {"charges": "0/-1", "above_valence_band_eV": 3.86, "below_conduction_band_eV": 2.14}]}, "ground_state": {"method": "r²SCAN", "program": "our DFT code", "energy_above_hull_meV_per_atom": 0, "magnetic_order": "none"}, "notes_on_the_results": {"notes": ["As the Fermi level rises through the gap, the defect's charge goes from +1 to 0, then −1. (+1/0) lies 2.62 eV above the valence-band top and 3.39 eV below the conduction-band bottom. (0/−1) lies 3.86 eV above the valence-band top and 2.14 eV below the conduction-band bottom.", "Counting from the valence-band top, the study from r²SCAN's energies, in HSE06's gap of 4.3 eV, has (+1/0) at 1.35 eV; (0/−1) at 2.56 eV. That puts (+1/0) 2.94 eV and (0/−1) 1.74 eV below HSE06's conduction-band bottom.", "At a charge of −1, it has 1 Ti at 1.87 Å, 1 Te at 1.92 Å and 1 Ca at 2.37 Å, where O had 1 Te at 1.93 Å, 1 Ti at 1.97 Å and 1 Ca at 2.40 Å. At a charge of 0, with one unpaired electron and 80% of the atoms' spin on one N, it has 1 Te at 2.00 Å, 1 Ti at 2.08 Å and 1 Ca at 2.45 Å, where O had 1 Te at 1.93 Å, 1 Ti at 1.97 Å and 1 Ca at 2.40 Å. At a charge of +1, with two unpaired electrons and 80% of the atoms' spin on one N, it has 1 Te at 2.05 Å, 1 Ti at 2.25 Å, 1 O at 2.42 Å and 1 Ca at 2.61 Å, where O had 1 Te at 1.93 Å, 1 Ti at 1.97 Å, 1 Ca at 2.40 Å and 1 O at 2.51 Å.", "At a charge of −1, DD-RSH-CAM leaves a force of 0.9 eV/Å, net of any in the perfect cell, on an atom, so that state might gain up to some tenths of an eV by relaxing."]}, "run_times": {"this_property": ["Our DFT code, r²SCAN DFPT permittivity and Born charges with their ground state (9 atoms, 96 k-points, further k-points of its own for the field's response): 14 s on 4 vCPUs (AMD EPYC).", "Our DFT code, RPA@r²SCAN dielectric matrix at one q-point with its ground state (9 atoms, 2×2×2 k-mesh, 1,036 empty bands, 150 eV screening cutoff): 10 s on 16 vCPUs (AMD EPYC).", "Our DFT code, DD-RSH-CAM single point (9 atoms, 4×4×4 k-mesh): 18 s on 16 vCPUs (AMD EPYC).", "Our DFT code, DD-RSH-CAM's screened stand-in single point with band energies (9 atoms, 4×4×4 k-mesh, bands at 2 k-points): 27 s on 16 vCPUs (AMD EPYC).", "Our DFT code, r²SCAN single point (9 atoms, 96 k-points): 6 s on 4 vCPUs (AMD EPYC).", "Our DFT code, HSE06 single point with band energies (9 atoms, 4×4×4 k-mesh, bands at 2 k-points): 20 s on 16 vCPUs (AMD EPYC).", "Our DFT code, r²SCAN single point with band energies (9 atoms, 6×6×6 k-mesh, bands at 4 k-points): 8 s on 4 vCPUs (AMD EPYC).", "Our DFT code, r²SCAN DFPT Γ-point phonons, permittivity and Born charges with their ground state (9 atoms, 96 k-points, further k-points of its own for the field's response): 18 s on 16 vCPUs (AMD EPYC).", "pydefect, finite-size charge corrections, 12 runs: 2 to 3 s each on 4 vCPUs, summing to 28 s.", "Its runs, timed or not, include those on the perfect crystal, and the semilocal search for the defect's structures."]}}